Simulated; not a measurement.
{"formula": "CeMgGa", "space_group": "P-62m", "property": "Bader charges", "method": {"name": "r²SCAN, with Bader's analysis of the density", "program": "our DFT code", "known_error": "In our tests on over 100 crystals, our DFT code's and VASP's mean charges of an element differed by 0.01 e in the median, and by about 0.3 e at most, in perchlorates, where our DFT code's match a calculation with all the electrons."}, "notes": ["Sites are numbered by element in the order of the structure's list, and are given only where an element's atoms differ by 0.05 e or more.", "A Bader charge is not an oxidation state: in a salt it's usually smaller, and in an alloy it also counts how the atoms share the space.", "Our own script averages the atoms' charges, and gives any maximum of the density on a bond between two like atoms of a non-metal or metalloid to those atoms.", "Electrons between the atoms, as in an electride, count as an atom's unless the density has a maximum there.", "The remaining notes are on the crystal's structure and ground state.", "r²SCAN leaves the 4f electron of trivalent Ce at the Fermi level, which can make an insulator a metal. A partly filled 4f shell has several states in r²SCAN, and a calculation can end in one that is up to 0.1 eV per atom above the lowest.", "r²SCAN can give a metal moments that are too large, or that the real one lacks, and can choose the wrong order."], "caution": "The crystal's structure or ground state is in some doubt; see the notes after the results.", "values": {"mean_charges_e": {"Ce": 1.22, "Mg": 1.29, "Ga": -2.51}, "charges_of_unlike_sites_e": {"Ga1": -2.89, "Ga2": -2.31}, "mean_basin_volumes_Å3": {"Ce": 25.0, "Mg": 9.3, "Ga": 39.9}}, "structure": {"cell": {"a": 7.489, "c": 4.587}, "sites": [["Ce", "3f", 0.4235, 0, 0], ["Mg", "3g", 0.7583, 0, 0.5], ["Ga", "1a", 0, 0, 0], ["Ga", "2d", "1/3", "2/3", 0.5]], "relaxed_in": "r²SCAN", "starting_structure": "a measured one from the Crystallography Open Database"}, "ground_state": {"method": "r²SCAN", "program": "our DFT code", "energy_above_hull_meV_per_atom": 0, "magnetic_order": "antiferromagnetic", "kind_of_order_is_decided_in_this_method": false}, "notes_on_the_results": {"notes": ["The remaining notes are on the crystal's structure and ground state.", "The magnetic order is undecided, since the states that were compared may fill their orbitals differently."]}, "run_times": {"this_property": ["Our DFT code, r²SCAN single point with Bader charges (18 atoms, 294 k-points, spin-polarised): 1.7 min on 16 vCPUs (AMD EPYC)."]}}